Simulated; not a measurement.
{"film": "amorphous HfSiO₄", "guest": "Cr", "method": "Plane-wave PAW DFT in our DFT code, at Γ, in fixed periodic cells with one added atom of the guest. Many starts were proposed by a learned potential, and r²SCAN found every structure here, with a cutoff of 330 eV, coarse grids and a held total spin. Energies are single points at those structures, with a free spin and the program's search for lower electronic states, in r²SCAN, r²SCAN+rVV10 and PBEsol at 570 eV, and in HSE06 and DD-PBE0 at 510 eV. (The cutoffs are smooth, and the program's warnings quote their upper ends, 10% higher.) Another method may prefer another site, spin or path than r²SCAN's. DD-PBE0 is PBE0 with 1/ε∞ of exact exchange, here 0.33. A full shell with a wide gap was tested for a magnetic state only in r²SCAN. There is no spin–orbit coupling, and no thermal or zero-point term. A cell's highest filled and lowest empty Kohn–Sham levels are given where they lie at the guest, shifted for its images, which can put them outside the gap.", "cells": "The film is modelled by 6 periodic cells, with no surface, which were chosen from 8 for a low energy, a wide gap and few dangling bonds. First the learned potential PET-MAD-S 1.6 quenched them from the melt at a median rate of about 70 K/ps, with springs to keep hot anions from pairing. r²SCAN, in an earlier build of our DFT code, then aged each by keeping whichever of over 100 local disturbances lowered it, and r²SCAN+rVV10 relaxed it to zero stress. This record uses 3 of them.", "check_against_measurements": "We found no measured energy of solution or charge level to check these against. Ten ions' bonds in silica, two silicate glasses and As₂Se₃ were a mean of 3.7% from those in X-ray absorption, and mostly too long, which missed our mark of 3%. The measured ions have compensating charges nearby, which these lack, and six are in a glass of another composition.", "known_errors": "Cells scatter by a median 0.14 eV, and in 10 trials another seed's first search moved the stablest energy by a mean of 0.15 eV (each about 6% of a typical one), and at worst by 0.65 eV. In cells four times as large, 9 energies at charge +1 moved by a mean of 0.02 eV (about 1%), 16 at +2 by 0.10 eV (2%), and 10 at higher charges by 0.25 eV (5%), and at worst by 0.53 eV. About a tenth of charged sites have a potential that is centred away from the guest, and can be further off. VASP's r²SCAN, at the same structures, differed from 21 energies of solution by a mean of 0.04 eV (1.5%). A search twice as hard found a site over 0.1 eV lower for 16 of 81 charges, and ended that much higher for 3. Real films have rarer and deeper sites, and other defects, than a few small cells do, and their density may differ.", "film_alone": {"atoms_in_a_cell": {"Hf": 18, "O": 72, "Si": 18}, "density_g_per_cm3": 5.52, "r²SCAN_permittivity_at_Γ_as_a_median_of_three_cells": {"static": 8.7, "optical": 3.03}, "gap_at_Γ_eV": {"r²SCAN": 4.81, "r²SCAN+rVV10": 4.77, "PBEsol": 4.25, "HSE06": 5.96, "DD-PBE0": 7.52}}, "definitions": "An energy of solution is that of moving one atom from its own crystal (antiferromagnetic bcc Cr, relaxed in each semilocal method on a dense mesh), or from the vacuum, to the lowest site found in a cell. Any electrons go to or from the middle of that method's gap. A real contact sets another Fermi level, and each eV higher adds the charge × 1 eV, so a negative energy needn't mean that the metal dissolves. A charge is the whole cell's, and needn't be the guest's oxidation state. Its images are corrected by Kumagai and Oba's scheme. Charges from 0 to +4 were tried. A learned potential relaxed over 100 starts in a cell, in its voids and its bonds, and at each charge r²SCAN relaxed the lowest few and some others. In cell 1 r²SCAN also started from low sites found there for Hf, Ir and Ti. In cell 2 r²SCAN also started from low sites found there for Al, Pt and Au. In cell 3 r²SCAN also started from low sites found there for Ni, Mg and Fe. The guest replaces no atom, so a slow reaction with the film could end lower. A charge has values only if r²SCAN leaves no loose electron, hole or spin in the film in at least half of the cells, though the film's own bonds may take up or give a pair of electrons. A level under 0 or over the gap lies in a band. Two of the film's atoms count as bonded up to 0.33 Å over their covalent radii's sum, unless both are Si, Ge, B or P and they share two or more N, O or C neighbours. A bond is listed as broken or made only if their distance also changes by over 0.5 Å, and a metal's contacts with metals, Si or Ge aren't listed.", "stablest_charge_at_mid-gap": {"r²SCAN": "+2", "r²SCAN+rVV10": "+2", "PBEsol": "+2", "HSE06": "+2", "DD-PBE0": "+2"}, "references'_moments_μB": {"the_free_atom": 6.0, "an_atom_of_its_crystal": {"r²SCAN": 2.4, "r²SCAN+rVV10": 2.4, "PBEsol": 0.0}}, "mean_charge_levels_over_the_valence_edge_eV": {"r²SCAN": {"+4/+3": 0.2, "+3/+2": 1.67, "+2/+1": 3.36, "+1/0": 3.74}, "r²SCAN+rVV10": {"+4/+3": 0.19, "+3/+2": 1.68, "+2/+1": 3.34, "+1/0": 3.73}, "PBEsol": {"+4/+3": 0.45, "+3/+2": 1.65, "+2/+1": 2.93, "+1/0": 3.43}, "HSE06": {"+4/+3": 0.57, "+3/+2": 2.17, "+2/+1": 4.36, "+1/0": 4.5}, "DD-PBE0": {"+4/+3": 1.16, "+3/+2": 2.93, "+2/+1": 5.38, "+1/0": 5.38}}, "methods_agree_on": {"the_stablest_charge": true, "the_sign_from_its_crystal": false, "the_sign_from_the_free_atom": true}, "by_charge": {"0": {"mean_from_its_crystal_eV": {"r²SCAN": 1.71, "r²SCAN+rVV10": 1.61, "PBEsol": 2.73}, "mean_from_the_free_atom_eV": {"r²SCAN": -1.78, "r²SCAN+rVV10": -2.14, "PBEsol": -2.02, "HSE06": -1.37, "DD-PBE0": -1.37}, "r²SCAN_lowest_sites": {"cell 1": {"film's_bonds_changed": {"broken": {"Hf–O": 2, "Si–O": 2}, "made": {"Hf–O": 3}}, "neighbours_Å": "O 1.94, O 2.17, Si 2.47", "guest's_Bader_charge_e": 1.24, "cell's_moment_μB": 4.0, "guest's_Hirshfeld_moment_μB": 3.77, "highest_filled_level": {"over_the_film's_valence_edge_eV": 3.08, "share_on_the_guest": 0.81}}, "cell 2": {"film's_bonds_changed": {"broken": {"Hf–O": 4}, "made": {"Hf–O": 2}}, "neighbours_Å": "O 2.05, O 2.09, O 2.26", "guest's_Bader_charge_e": 0.81, "cell's_moment_μB": 4.0, "guest's_Hirshfeld_moment_μB": 3.89}, "cell 3": {"from_its_crystal_eV": 1.88, "film's_bonds_changed": {"broken": {"Hf–O": 1}}, "neighbours_Å": "O 2.04, O 2.07, O 2.37", "guest's_Bader_charge_e": 0.95, "cell's_moment_μB": 6.0, "guest's_Hirshfeld_moment_μB": 4.46}}}, "+1": {"mean_from_its_crystal_eV": {"r²SCAN": 0.37, "r²SCAN+rVV10": 0.27, "PBEsol": 1.42}, "mean_from_the_free_atom_eV": {"r²SCAN": -3.12, "r²SCAN+rVV10": -3.48, "PBEsol": -3.33, "HSE06": -2.89, "DD-PBE0": -2.99}, "r²SCAN_lowest_sites": {"cell 1": {"charge_correction_in_that_eV": 0.17, "film's_bonds_changed": {"broken": {"Hf–O": 5, "Si–O": 2}, "made": {"Hf–O": 4}}, "guest's_Bader_charge_e": 1.51, "cell's_moment_μB": 3.0, "guest's_Hirshfeld_moment_μB": 2.89, "highest_filled_level": {"over_the_film's_valence_edge_eV": 1.54, "share_on_the_guest": 0.72}, "lowest_empty_level": {"over_the_film's_valence_edge_eV": 4.4, "share_on_the_guest": 0.46}}, "cell 2": {"charge_correction_in_that_eV": 0.2, "film's_bonds_changed": "none", "neighbours_Å": "O 1.97, O 2.09", "guest's_Bader_charge_e": 0.94, "cell's_moment_μB": 5.0, "guest's_Hirshfeld_moment_μB": 4.42, "highest_filled_level": {"over_the_film's_valence_edge_eV": 2.67, "share_on_the_guest": 0.75}}, "cell 3": {"from_its_crystal_eV": 0.26, "charge_correction_in_that_eV": 0.22, "film's_bonds_changed": "none", "neighbours_Å": "O 2.04, O 2.06, O 2.34", "guest's_Bader_charge_e": 0.95, "cell's_moment_μB": 5.0, "guest's_Hirshfeld_moment_μB": 4.45, "highest_filled_level": {"over_the_film's_valence_edge_eV": 3.09, "share_on_the_guest": 0.81}}}}, "+4": {"mean_from_its_crystal_eV": {"r²SCAN+rVV10": 2.21, "PBEsol": 2.75}, "mean_from_the_free_atom_eV": {"r²SCAN+rVV10": -1.54, "PBEsol": -1.99, "HSE06": -1.04, "DD-PBE0": -1.17}, "r²SCAN_lowest_sites": {"cell 1": {"charge_correction_in_that_eV": 2.12, "film's_bonds_changed": {"broken": {"Hf–O": 3, "Si–O": 1}, "made": {"Hf–O": 5, "Si–O": 1}}, "guest's_Bader_charge_e": 2.02, "cell's_moment_μB": 2.0, "guest's_Hirshfeld_moment_μB": 1.84, "highest_filled_level": {"over_the_film's_valence_edge_eV": -0.8, "share_on_the_guest": 0.59}, "lowest_empty_level": {"over_the_film's_valence_edge_eV": 0.75, "share_on_the_guest": 0.64}}, "cell 2": {"charge_correction_in_that_eV": 2.13, "film's_bonds_changed": {"broken": {"Hf–O": 6, "Si–O": 4}, "made": {"Hf–O": 7, "Si–O": 4}}, "guest's_Bader_charge_e": 2.08, "cell's_moment_μB": 2.0, "guest's_Hirshfeld_moment_μB": 1.77, "highest_filled_level": {"over_the_film's_valence_edge_eV": -0.77, "share_on_the_guest": 0.54}, "lowest_empty_level": {"over_the_film's_valence_edge_eV": 1.27, "share_on_the_guest": 0.66}}, "cell 3": {"charge_correction_in_that_eV": 3.01, "film's_bonds_changed": {"broken": {"Hf–O": 1}, "made": {"Hf–O": 2}}, "neighbours_Å": "O 1.72, O 1.87, O 1.92, O 1.92, O 2.20", "guest's_Bader_charge_e": 2.07, "cell's_moment_μB": 2.0, "guest's_Hirshfeld_moment_μB": 1.91, "lowest_empty_level": {"over_the_film's_valence_edge_eV": -0.74, "share_on_the_guest": 0.66}}}}}, "doubts": ["Some of these results are doubtful; see the notes after them."], "notes_on_the_results": {"doubts": ["At charge 0 in cell 3, in r²SCAN, r²SCAN+rVV10, PBEsol, HSE06 and DD-PBE0, an electron lies in the film, away from the guest.", "At charge 0 in cell 3, the state in r²SCAN, r²SCAN+rVV10, PBEsol, HSE06 and DD-PBE0 has a moment of about 6 μB, but the structure was found with 4."]}, "run_times": ["the guest's starting places, by geometry alone, 3 runs: 5 to 6 s each on 4 vCPUs (AMD EPYC 9755).", "relaxations with a learned potential, and not DFT, 30 runs (109 atoms): 5 to 14 s each on one shared H100.", "relaxations at each charge, in r²SCAN at the searches' cutoff, in our DFT code, 3 runs (109 atoms): 331 to 367 s each on one H100.", "relaxations at each charge, in r²SCAN at the searches' cutoff, in our DFT code, 15 runs (109 atoms): 642 to 2,856 s each on 4 vCPUs (AMD EPYC 9755).", "single points in r²SCAN, then r²SCAN+rVV10, then PBEsol, with the search for lower states, in our DFT code, 18 runs (108 to 109 atoms): 161 to 430 s each on 8 vCPUs (AMD EPYC, AMD EPYC 9755).", "single points in HSE06, then DD-PBE0, with the search for lower states, in our DFT code, 3 runs (108 atoms): 18 to 23 s each on one H200.", "relaxations of the film with the guest taken out, in r²SCAN at the searches' cutoff, in our DFT code, 5 runs (108 atoms): 315 to 1,043 s each on 4 vCPUs (AMD EPYC 9755).", "single points in r²SCAN, with the search for lower states, in our DFT code, 4 runs (108 atoms): 104 to 465 s each on 8 vCPUs (AMD EPYC 9755).", "single points in HSE06, then DD-PBE0, with the search for lower states, in our DFT code, 15 runs (109 atoms): 37 to 54 s each on one H100.", "the free atom in r²SCAN, in our DFT code (1 atoms): 26 s on 8 vCPUs (AMD EPYC).", "the free atom in r²SCAN+rVV10, in our DFT code (1 atoms): 35 s on 8 vCPUs (AMD EPYC).", "the free atom in PBEsol, in our DFT code (1 atoms): 19 s on 8 vCPUs (AMD EPYC).", "the free atom in HSE06, in our DFT code (1 atoms): 29 s on 8 vCPUs (AMD EPYC).", "the free atom in DD-PBE0, in our DFT code (1 atoms): 70 s on 8 vCPUs (AMD EPYC 9755).", "the guest's own crystal, relaxed in r²SCAN, in our DFT code (2 atoms): 11 s on 8 vCPUs (AMD EPYC).", "the guest's own crystal, relaxed in r²SCAN+rVV10, in our DFT code (2 atoms): 11 s on 8 vCPUs (AMD EPYC).", "the guest's own crystal, relaxed in PBEsol, in our DFT code (2 atoms): 16 s on 8 vCPUs (AMD EPYC)."]}